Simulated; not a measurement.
{"formula": "Ag3VO4", "space_group": "C2/c", "property": "surface energy and band edges", "of": {"face": "(1 1 -1)", "termination": "half a plane of Ag, with O at 0.12 Å beneath it as cut"}, "method": {"name": "r²SCAN on a slab, with HSE06 for the band edges that are marked so", "program": "dft", "known_error": "In our tests on ten faces, ionisation energies were on average 0.4 eV off in HSE06 and 0.8 in r²SCAN, and up to 1.1 and 1.7 too low (MgO), and seven faces' affinities 0.3 and 0.4 eV off on average, and up to 0.9 and 1.2; the surface energy is untested."}, "notes": ["The cut leaves half of one plane on each side, and a face that ends in a whole plane can have very different values.", "The cut breaks 18.6 Ag–O (2.36 to 2.53 Å) bonds per nm², besides 3.7 Ag–Ag (3.13 to 3.19 Å) contacts, for the two new faces together.", "The slab is bare and stoichiometric. A learned potential (PET-OMat) chose its cut and starting positions, from which r²SCAN relaxed it, with its middle held. A reconstruction may have been missed.", "The remaining notes are on the crystal's structure and ground state.", "r²SCAN puts Cu's and Ag's filled d levels too high, so such a compound's gap is typically 0.8 to 1.5 eV too narrow, and can close."], "caution": "Some of these results are doubtful; see the notes after them.", "structure": {"cell": {"a": 10.083, "b": 4.986, "c": 10.202, "beta": 115.64}, "sites": [["Ag", "4a", 0, 0, 0], ["Ag", "8f", 0.2378, 0.4528, 0.0945], ["V", "4e", 0, 0.5358, 0.25], ["O", "8f", 0.0931, 0.3329, 0.3979], ["O", "8f", 0.1207, 0.2653, 0.7127]], "relaxed_in": "r²SCAN", "starting_structure": "a measured one from the Crystallography Open Database", "slab": {"atoms": 160, "thickness_A": 21.6, "surface_cell": {"a": 9.55, "b": 11.25, "gamma": 86.7}}}, "values": {"surface_energy_J_per_m2": 0.42, "ionisation_energy_eV": 5.63, "electron_affinity_eV": 4.48, "ionisation_energy_hse06_eV": 6.23, "electron_affinity_hse06_eV": 4.19, "gap_at_face_eV": 1.16, "tensile_surface_stress_averaged_over_directions_N_per_m": 1.0, "outer_atoms_move_out_from_slab_middle_A": {"Ag": -0.28}}, "ground_state": {"method": "r²SCAN", "program": "dft", "energy_above_hull_meV_per_atom": 0, "magnetic_order": "none"}, "notes_on_the_results": {"notes": ["Relaxing moves O atoms by up to 1.3 Å, so the values are of a face that has rearranged, and may no longer end as it was cut.", "The surface stress isn't converged with thickness: a thinner slab gives 0.6 N/m."]}, "run_times": {"this_property": ["The learned potential PET-OMat, first guess at the structure, which DFT may not use (16 atoms): 11 s on 4 vCPUs (AMD EPYC).", "The learned potential PET-OMat, screening and relaxations of candidate slabs, 3 runs (at most 128 atoms): from 2.4 min (1 face) to 13 min (16 faces) on 16 vCPUs (AMD EPYC), summing to 19 min.", "r²SCAN relaxation in a fixed cell, 6 runs (cell with vacuum): from 34 s (64 atoms, 4 k-points, 5 steps) to 5.3 min (112 atoms, 16 k-points, 3 steps) on 16 vCPUs (AMD EPYC), summing to 15 min.", "r²SCAN relaxation in a fixed cell (176 atoms, 16 k-points, cell with vacuum, 9 steps): 14 min on 32 vCPUs (AMD EPYC).", "r²SCAN single point, 14 runs: from 12 s (32 atoms, 36 k-points) to 14 min (176 atoms, 22 k-points, cell with vacuum) on 16 vCPUs (AMD EPYC), summing to 62 min.", "r²SCAN single point, 2 runs (16 atoms): 14 s (75 k-points) and 21 s (81 k-points) on 4 vCPUs (AMD EPYC).", "r²SCAN single point with band energies, 2 runs (bands at 14 k-points, cell with vacuum): 90 s (96 atoms, 9 k-points) and 3.6 min (160 atoms, 6 k-points) on 16 vCPUs (AMD EPYC).", "r²SCAN single point with band energies, 2 runs (16 atoms, bands at 1 k-point): 12 s (50 k-points) and 14 s (64 k-points) on 4 vCPUs (AMD EPYC).", "HSE06 single point with band energies (16 atoms, 64 k-points, bands at 3 k-points): 34 s on 16 vCPUs (AMD EPYC).", "HSE06 single point, 2 runs (4 k-points, cell with vacuum): 2.2 min (64 atoms) and 4.4 min (96 atoms) on 16 vCPUs (AMD EPYC).", "Together these used 36 vCPU-hours.", "These runs were for 4 cuts of its faces together."]}}